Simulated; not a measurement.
{"title": "The residual resistivity of TiSi2 (C54) with Mg on sites of Ti, 6.2 for each 100 of all its sites, which is 19% of its Ti sites", "composition, at.%": {"Ti": 27.1, "Si": 66.7, "Mg": 6.2}, "the perfect crystal": "TiSi2 (C54), Fddd (70)", "series": ["The residual resistivity of TiSi2 (C54) with Mg on sites of Ti", "The residual resistivity of TiSi2 (C54) with defects, about 6 for each 100 of all the crystal's sites", "The residual resistivity of silicides with Mg on sites of the other element, about 6 for each 100 of all the crystal's sites"], "method": "The Kubo–Greenwood formula, summed by our own script on the levels and velocities of plane-wave PAW DFT in VASP 6.6.1, in r²SCAN, PBEsol and LDA, all on structures that PBEsol relaxed at 400 eV on 2×2×2 k-points. Each method has one self-consistent run on each cell, on 8 other inequivalent k-points, at 400 eV, with a Gaussian smearing of 0.1 eV and the PBE PAW datasets Mg, Si and Ti_pv. The runs have no spin, and no moments were tried. A periodic cell conducts perfectly by itself, so each one's conductivity, as a mean over directions, was summed with an added scattering rate η of 0.1 to 0.5 eV (a Lorentzian's half width), and fitted to 1/(ρ + aη) + cη. The result is the cells' mean ρ, and the extrapolation is our own. The atoms are at rest, so it leaves out phonons, as well as grain boundaries, surfaces, spin–orbit coupling and localisation beyond the cell.", "structures found by": "Three supercells of different shapes each had 70 Ti and 140 Si sites. In each, 13 random Ti atoms were replaced by Mg. Each cell was shaken and relaxed on the learned potential PET-MAD, and PBEsol then relaxed its atoms and its cell. The disorder is frozen in, and wasn't annealed. We didn't calculate whether the crystal would hold so much, or would hold it in this form, so a real film may instead have other defects, clusters or a second phase.", "our tests": "We compared about 680 of our results with about 3 defects for each 100 sites, in PBEsol, with the dilute limit by another method and program, which they needn't match exactly. In hosts with ample carriers, about 530 defects with no spin gave a median of 0.99 times that limit, with four fifths between 0.78 and 1.22 times, and all between 0.3 and 2.5. Another 70 weak scatterers, whose limit is under 5 µΩ·cm, gave 0.8 to 2.3 times, and 34 that were run with spin 0.2 to 1.9. In semimetals and other hosts with few carriers, 46 gave 0.1 to 3.3 times. That leaves out the cases that we call unresolved and ten whose guests lay in another place, and no larger amount was compared. The functionals share these errors, so their spread is no bound on them.", "lab check": "This method narrowly passed its lab check on crystals. r²SCAN (or PBEsol, for three with moments) was off by a factor of 1.32 on average, where our limit for passing is 1.35, against the measured residual resistivities of 21 crystals with 2 to 26% of vacancies or solutes. It gave 0.6 to 1.3 times the measured value, but 3.5 times for one nitride whose perfect crystal is unstable. It put in the right order all ten pairs that differ only in amount, and whose measured values differ by over 20%. None had interstitials or exchanged atoms, and none was of NiAl, TiN, Ru, Mo, Rh or Ir.", "results": {"r²SCAN": {"the residual resistivity, in µΩ·cm": 103, "the same from each cell alone, µΩ·cm": [94.1, 109, 105], "the same from η of 0.2 to 0.6 eV, µΩ·cm": 104, "the same for the perfect crystal, which should give zero, µΩ·cm": 1.1, "states at the Fermi level, per eV and atom": 0.36, "the perfect crystal's states there": 0.36}, "PBEsol": {"the residual resistivity, in µΩ·cm": 105, "the same from each cell alone, µΩ·cm": [96.3, 110, 108], "the same from η of 0.2 to 0.6 eV, µΩ·cm": 106, "the same for the perfect crystal, which should give zero, µΩ·cm": 1.4, "states at the Fermi level, per eV and atom": 0.39, "the perfect crystal's states there": 0.39}, "LDA": {"the residual resistivity, in µΩ·cm": 106, "the same from each cell alone, µΩ·cm": [97.5, 111, 109], "the same from η of 0.2 to 0.6 eV, µΩ·cm": 107, "the same for the perfect crystal, which should give zero, µΩ·cm": 1.4, "states at the Fermi level, per eV and atom": 0.4, "the perfect crystal's states there": 0.4}}, "the methods' range, as % of their mean": 3, "the resistivity over the number of defects for each 100 of all the sites, µΩ·cm": {"r²SCAN": 17, "PBEsol": 17, "LDA": 17}, "each element's rough share of the states at the Fermi level within the atoms' spheres, in r²SCAN, %": {"Ti": 74, "Si": 26, "Mg": 0}, "the relaxed cells, in PBEsol": {"density, g/cm³": 3.9, "the perfect crystal's density, g/cm³": 4.18, "swelling over the perfect crystal with as many sites, % by volume (unsure by 0.5 points or more)": 2.7, "the largest principal strain of any cell against the perfect crystal, at equal volumes, % (unsure by up to 2 points)": 0.6, "rms move of the atoms from their sites, Å": 0.08, "shortest and typical distance from an atom of the first element to the nearest of the second, Å": {"Mg–Mg": [3.1, 4.24], "Mg–Ti": [3.07, 3.17], "Mg–Si": [2.57, 2.61], "Ti–Ti": [3.12, 3.19], "Ti–Si": [2.48, 2.53], "Si–Si": [2.44, 2.5]}}, "the first cell": {"vectors, Å": [[-4.782, -12.349, 4.313], [4.776, 4.122, 12.949], [-11.938, 8.228, 4.32]], "atoms, Å": [["Mg", -2.4, -8.28, 8.61], ["Mg", -0.02, 4.09, 8.67], ["Mg", -2.39, -3.99, 12.97], ["Mg", -3.57, -2.06, 2.16], ["Mg", -3.59, 2.06, 15.11], ["Mg", -3.58, 2.06, 6.43], ["Mg", -4.77, -4.11, 8.63], ["Mg", -9.57, -4.19, 8.65], ["Mg", -7.16, 0.09, 8.65], ["Mg", -11.93, -0.06, 17.31], ["Mg", -9.53, 4.17, 17.22], ["Mg", -11.94, 0.02, 8.62], ["Mg", -8.35, 6.17, 10.79], ["Si", -15.53, -3.39, 10.79], ["Si", -3.62, -8.99, 6.43], ["Si", -14.33, -2.9, 12.96], ["Si", -2.31, -5.45, 8.58], ["Si", -3.53, -3.4, 6.41], ["Si", -3.57, -0.84, 6.49], ["Si", -2.34, -2.73, 8.63], ["Si", -2.45, 2.76, 8.66], ["Si", -1.14, 0.67, 6.49], ["Si", -1.18, 3.43, 6.45], ["Si", 0.02, 1.24, 8.63], ["Si", -4.84, -5.39, 13.0], ["Si", -3.6, -7.49, 10.78], ["Si", -3.56, -4.87, 10.82], ["Si", -2.42, -6.78, 12.97], ["Si", -2.37, -1.17, 12.97], ["Si", -1.17, -3.4, 10.72], ["Si", -1.17, -0.7, 10.79], ["Si", 0.01, -2.63, 12.94], ["Si", -0.02, 2.8, 12.89], ["Si", 1.23, 0.73, 10.76], ["Si", 1.23, 3.39, 10.87], ["Si", 2.43, 1.37, 12.87], ["Si", -2.41, -5.46, 17.28], ["Si", -1.23, -7.5, 15.19], ["Si", -1.22, -4.86, 15.17], ["Si", -4.78, -11.01, 4.32], ["Si", -4.79, -5.47, 4.27], ["Si", 1.17, -3.43, 15.15], ["Si", 1.17, -0.84, 15.08], ["Si", -2.46, -6.87, 4.29], ["Si", -2.36, -1.33, 4.38], ["Si", -1.13, -3.44, 2.16], ["Si", -1.13, -0.67, 2.15], ["Si", -11.95, 5.48, 8.62], ["Si", -4.87, -9.61, 8.63], ["Si", -5.98, 0.7, 6.41], ["Si", -6.03, 3.46, 6.49], ["Si", -4.71, 1.39, 8.68], ["Si", -9.55, -5.44, 12.96], ["Si", -3.57, 4.96, 6.45], ["Si", -8.32, -4.82, 10.89], ["Si", -2.43, 5.53, 8.62], ["Si", -7.17, -1.33, 12.99], ["Si", -5.98, -3.37, 10.86], ["Si", -5.95, -0.72, 10.86], ["Si", -4.84, -2.71, 12.96], ["Si", -4.81, 2.79, 12.88], ["Si", -3.57, 0.74, 10.8], ["Si", -3.57, 3.39, 10.79], ["Si", -2.37, 1.39, 12.87], ["Si", -2.4, 6.89, 12.95], ["Si", -1.23, 4.85, 10.86], ["Si", -6.0, -4.85, 15.14], ["Si", -0.01, 5.45, 12.97], ["Si", -4.79, -1.32, 17.26], ["Si", -3.65, -3.4, 15.19], ["Si", -3.59, -0.84, 15.09], ["Si", -2.41, -2.77, 17.28], ["Si", -7.13, -1.35, 4.39], ["Si", -1.2, 0.57, 15.08], ["Si", -1.18, 3.56, 15.11], ["Si", -4.8, -2.79, 4.38], ["Si", -4.8, 2.76, 4.24], ["Si", -3.6, 0.82, 2.15], ["Si", -8.37, -8.95, 6.47], ["Si", -2.37, 1.29, 4.24], ["Si", -7.14, -5.58, 8.62], ["Si", -6.01, -7.52, 6.47], ["Si", -5.99, -4.86, 6.39], ["Si", -4.86, -6.95, 8.59], ["Si", -4.72, -1.25, 8.64], ["Si", -8.35, 4.85, 6.45], ["Si", -13.14, -4.83, 10.8], ["Si", -7.13, 5.47, 8.54], ["Si", -11.87, -1.39, 12.96], ["Si", -10.78, -3.36, 10.87], ["Si", -10.74, -0.73, 10.85], ["Si", -9.55, -2.77, 13.0], ["Si", -9.56, 2.76, 12.91], ["Si", -8.39, 0.72, 10.88], ["Si", -8.39, 3.29, 10.76], ["Si", -7.17, 1.34, 12.97], ["Si", -7.13, 6.88, 13.01], ["Si", -5.89, 4.76, 10.79], ["Si", -5.88, 7.57, 10.79], ["Si", -4.78, 5.44, 12.97], ["Si", -9.47, -1.38, 17.27], ["Si", -8.37, -3.39, 15.14], ["Si", -8.36, -0.72, 15.12], ["Si", -7.16, -2.79, 17.28], ["Si", -7.08, 2.71, 17.25], ["Si", -6.05, 0.66, 15.1], ["Si", -6.05, 3.47, 15.09], ["Si", -4.82, 1.31, 17.32], ["Si", -9.54, 2.77, 4.32], ["Si", -3.57, 4.94, 15.11], ["Si", -3.58, 7.51, 15.11], ["Si", -7.16, 1.31, 4.28], ["Si", -12.03, -5.51, 8.64], ["Si", -10.76, -7.51, 6.49], ["Si", -10.79, -4.88, 6.42], ["Si", -9.56, -7.02, 8.63], ["Si", -9.53, -1.37, 8.66], ["Si", -8.34, -3.39, 6.43], ["Si", -8.36, -0.72, 6.42], ["Si", -7.19, -2.72, 8.67], ["Si", -7.16, 2.91, 8.64], ["Si", -13.17, 0.75, 10.78], ["Si", -1.2, -4.85, 6.42], ["Si", -11.87, 1.36, 12.96], ["Si", 0.01, -1.38, 8.64], ["Si", -10.81, 4.76, 10.74], ["Si", -10.81, 7.55, 10.81], ["Si", -9.59, 5.4, 12.99], ["Si", 2.37, 2.64, 8.64], ["Si", -8.36, 9.07, 10.81], ["Si", -13.15, -0.72, 15.11], ["Si", -7.16, 9.43, 12.95], ["Si", -0.03, -5.48, 12.94], ["Si", -10.72, 0.75, 15.09], ["Si", -10.76, 3.38, 15.01], ["Si", -9.47, 1.33, 17.29], ["Si", -9.54, 7.04, 17.28], ["Si", -8.3, 4.89, 15.03], ["Si", -8.34, 7.5, 15.12], ["Si", -7.08, 5.52, 17.27], ["Si", -7.16, 11.02, 17.27], ["Si", -5.96, 8.96, 15.11], ["Si", -10.7, -0.77, 19.5], ["Si", -9.55, 5.46, 4.32], ["Si", -14.4, -1.38, 8.64], ["Si", -8.36, 0.7, 19.43], ["Si", -13.14, -0.77, 6.46], ["Si", -12.02, -2.8, 8.63], ["Si", -11.93, 2.86, 8.6], ["Si", -10.72, 0.73, 6.4], ["Si", -10.73, 3.39, 6.47], ["Si", -9.57, 1.47, 8.6], ["Si", -9.57, 6.89, 8.57], ["Ti", -1.21, -6.17, 10.8], ["Ti", -1.18, 2.06, 10.76], ["Ti", -2.38, 0.0, 8.65], ["Ti", -3.6, -6.2, 15.14], ["Ti", -1.21, -2.1, 15.09], ["Ti", 0.01, 0.06, 12.93], ["Ti", -5.98, -10.29, 6.46], ["Ti", 2.4, 4.14, 12.98], ["Ti", -3.59, -6.18, 6.44], ["Ti", -4.79, -8.24, 4.33], ["Ti", -1.18, -2.08, 6.47], ["Ti", -2.4, -4.15, 4.27], ["Ti", 1.19, 2.05, 6.47], ["Ti", 0.0, -0.01, 4.33], ["Ti", -3.59, 6.15, 10.8], ["Ti", -4.77, 4.16, 8.62], ["Ti", -5.98, -2.07, 15.13], ["Ti", -7.15, -4.07, 13.0], ["Ti", -4.78, 0.01, 12.97], ["Ti", -1.2, 6.21, 15.09], ["Ti", -2.39, 4.11, 12.98], ["Ti", -8.37, -6.17, 6.48], ["Ti", -4.8, -4.12, 17.29], ["Ti", -5.98, -2.1, 6.54], ["Ti", -7.16, -4.11, 4.28], ["Ti", -4.77, -0.03, 4.31], ["Ti", -5.96, -6.13, 10.79], ["Ti", -7.17, -8.25, 8.62], ["Ti", -3.57, -2.0, 10.8], ["Ti", -10.74, -2.04, 15.13], ["Ti", -11.95, -4.11, 12.98], ["Ti", -8.36, 2.06, 15.1], ["Ti", -9.57, -0.02, 12.98], ["Ti", -5.96, 6.18, 15.12], ["Ti", -7.16, 4.09, 12.9], ["Ti", -8.36, -2.07, 19.43], ["Ti", -4.78, 8.22, 12.97], ["Ti", -10.75, -2.04, 6.51], ["Ti", -7.16, 0.0, 17.27], ["Ti", -8.34, 2.07, 6.47], ["Ti", -4.79, 4.11, 17.24], ["Ti", -5.95, 6.21, 6.45], ["Ti", -7.16, 4.09, 4.32], ["Ti", -8.36, -2.06, 10.83], ["Ti", -5.99, 2.05, 10.79], ["Ti", 1.21, -2.05, 10.8], ["Ti", -11.94, 4.11, 12.9], ["Ti", -8.34, 10.3, 15.08], ["Ti", -9.53, 8.18, 12.95], ["Ti", -10.76, 2.07, 19.41], ["Ti", -13.14, 2.04, 6.46], ["Ti", -10.76, 6.16, 6.46], ["Ti", -7.15, 8.26, 17.27], ["Ti", -13.15, -2.09, 10.81], ["Ti", -14.32, -4.11, 8.64], ["Ti", -10.76, 2.02, 10.76], ["Ti", -9.55, 4.14, 8.61]]}, "run_times": ["relaxations with the learned potential PET-MAD, and not DFT, 4 runs (210 atoms): 32 to 68 s each on 4 vCPUs (AMD EPYC, Intel Xeon).", "PBEsol relaxation, in VASP, 4 runs (210 atoms): 601 to 5,340 s each on 32 vCPUs (AMD EPYC, Intel Xeon).", "r²SCAN single point with optical matrix elements, in VASP, 6 runs (210 atoms): 1,900 to 3,317 s each on 32 vCPUs (AMD EPYC, Intel Xeon).", "PBEsol single point with optical matrix elements, in VASP, 6 runs (210 atoms): 1,251 to 2,320 s each on 32 vCPUs (AMD EPYC).", "LDA single point with optical matrix elements, in VASP, 6 runs (210 atoms): 875 to 2,025 s each on 32 vCPUs (AMD EPYC, Intel Xeon)."]}